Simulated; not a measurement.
{"material": "amorphous Si₄₇Zn₃₆Al₁₇ oxide", "family": "silicate glasses and oxynitrides", "design": {"base": "Si", "second": "Zn", "second_percent": 36, "third": "Al", "third_percent": 17, "fourth": null, "fourth_percent": 0, "nitrogen": 0}, "nominal_atomic_percent": {"Al": 6.65, "O": 60.86, "Si": 18.4, "Zn": 14.09}, "method": "One cell of this glass, which learned potentials quenched from the melt and DFT then relaxed. One cell's values scatter about the glass's. Springs kept the hot anions from pairing. So fast a quench leaves more disorder than a real glass has, and the composition may really crystallise or unmix. VASP then calculated the cells in r²SCAN+rVV10 at one k-point, without spin. A cell counts as relaxed if no force is over 0.15 eV/Å. A learned potential proposes how the ions follow a strain or a field, and directions in which it slides are pinned. That can leave one cell's modulus a fifth too high. The moduli are Voigt's averages, an upper bound. Neighbours are counted within 1.32 times the cation's usual distance to its three nearest anions, and their means are over the cations. The mean bond length averages each kind of bond's median. The formation energy is from the elements' crystals and molecules, whose runs had their own cutoff and k-meshes, with no correction. The electrons' responses are plain r²SCAN's. The spectrum is of independent electrons on a finer mesh, with the empty bands raised by HSE06's shift. Tauc's line is fitted where α is 30,000 to 200,000 per cm, and no gap is given where it ends well below the cells' lowest transitions. The index is at 633 nm, from ε∞ in a finite field, with that spectrum's dispersion.", "check_against_measurements": {"summary": "Against measurements on dense films and bulk glasses of oxides and oxynitrides, this method's mean error, and its root-mean-square error in a change, were: density 1% low and 5% (45 cases); Young's modulus 18% low and 21% (29 cases); index 1% high and 3% (34 cases); dielectric constant κ 3% low and 37% (76 cases); Tauc gap 13% low and 23% (31 cases, and 1 with no value). Over amorphous materials of all sorts, they were 1% high and 2% for 50 bond lengths, and 1% high and 13% for 53 coordination numbers. No formation energy or thermal conductivity was compared.", "properties": {"density": {"bar": "met", "least_change_taken_as_resolved": "12%"}, "Young's modulus": {"bar": "missed, with an error in a change of 21% (23% among films), against a bar of 11% and 64% for predicting no change", "least_change_taken_as_resolved": "26%"}, "refractive index": {"bar": "missed, with an error in a change of 4.1% among films, against a bar of 3.5% and 19% for predicting no change", "least_change_taken_as_resolved": "7%"}, "dielectric constant κ": {"bar": "missed, with an error in a change of 37% (45% among films), against a bar of 15% and 90% for predicting no change", "least_change_taken_as_resolved": "45%"}, "Tauc gap": {"bar": "missed, with an error in a change of 23%, against a bar of 9% and 39% for predicting no change", "least_change_taken_as_resolved": "26%"}, "mean bond length": {"bar": "missed, with an error in a change of 2.7% among films, against a bar of 2% and 22% for predicting no change", "least_change_taken_as_resolved": "4%"}, "mean coordination number": {"bar": "missed, with an error in a change of 13% (15% among films), against a bar of 10% and 69% for predicting no change", "least_change_taken_as_resolved": "17%"}}}, "atoms_in_the_cell": {"Al": 6, "O": 59, "Si": 18, "Zn": 14}, "density_g_per_cm3": 3.295, "youngs_modulus_gpa": 65.244, "mean_coordination": 4.053, "mean_bond_length_angstrom": 1.782, "formation_energy_ev_per_atom": -2.561, "bulk_modulus_gpa": 38.352, "shear_modulus_gpa": 26.817, "failures": [], "structure_from_the_learned_potential": {"cubic_cell_side_angstrom": 10.919, "positions_angstrom": {"Al": [[6.33, 6.159, 5.777], [3.143, 9.764, 0.712], [9.127, 5.902, 4.44], [2.423, 5.624, 8.016], [0.534, 8.144, 7.844], [7.062, 3.403, 4.646]], "O": [[1.943, 7.929, 4.328], [2.757, 0.589, 0.219], [0.026, 2.348, 0.073], [5.925, 4.57, 5.115], [10.542, 5.771, 10.749], [4.734, 4.234, 9.544], [2.929, 4.385, 6.914], [8.256, 6.856, 10.814], [4.414, 2.306, 4.896], [4.175, 0.384, 7.952], [2.186, 8.841, 7.993], [6.377, 8.844, 2.865], [7.393, 1.893, 5.406], [0.049, 3.808, 8.088], [10.326, 8.018, 9.217], [0.14, 3.588, 2.371], [7.961, 6.51, 5.488], [2.638, 2.406, 9.065], [8.794, 10.6, 5.545], [6.374, 6.503, 2.0], [3.983, 7.542, 2.575], [6.285, 10.713, 9.553], [4.618, 10.227, 1.42], [0.034, 9.693, 3.722], [5.27, 1.732, 0.178], [10.443, 7.075, 4.249], [8.969, 6.217, 2.437], [3.096, 5.43, 3.964], [2.147, 0.252, 4.099], [5.724, 0.309, 3.579], [10.847, 1.398, 5.171], [0.16, 8.826, 6.246], [5.791, 5.736, 7.411], [7.25, 4.248, 9.091], [2.117, 4.846, 9.627], [9.331, 5.821, 8.386], [1.632, 6.243, 2.177], [3.565, 6.749, 8.495], [7.673, 1.904, 10.477], [2.275, 1.417, 6.412], [3.309, 8.723, 10.314], [7.04, 10.891, 1.248], [1.652, 3.051, 4.442], [0.599, 0.257, 8.38], [3.875, 1.815, 2.444], [4.938, 8.887, 8.198], [6.448, 10.727, 6.887], [0.824, 6.329, 7.532], [6.313, 2.795, 3.096], [0.698, 0.846, 2.116], [8.629, 1.153, 7.605], [3.187, 3.22, 0.52], [7.622, 4.485, 1.003], [8.631, 4.054, 4.028], [5.434, 7.132, 4.634], [10.181, 4.91, 5.83], [1.918, 9.458, 1.893], [5.798, 2.927, 7.539], [9.3, 1.65, 2.368]], "Si": [[7.786, 6.087, 1.31], [3.215, 3.686, 9.871], [1.266, 10.466, 2.914], [10.459, 5.205, 7.387], [5.858, 4.386, 8.233], [5.938, 10.257, 2.294], [6.613, 0.748, 10.807], [9.567, 6.687, 9.786], [1.587, 1.526, 4.948], [0.38, 8.32, 4.705], [5.087, 1.795, 3.535], [10.734, 2.14, 1.689], [7.734, 0.636, 6.328], [3.765, 1.708, 0.848], [5.554, 7.453, 3.084], [5.494, 10.393, 8.162], [3.541, 8.285, 8.803], [2.673, 6.867, 3.29]], "Zn": [[8.098, 3.14, 2.24], [10.469, 3.357, 4.582], [4.457, 1.855, 6.753], [4.002, 4.35, 5.283], [9.488, 0.41, 3.935], [7.916, 2.536, 8.598], [1.91, 4.284, 2.918], [0.27, 4.094, 10.096], [1.692, 2.965, 7.425], [6.451, 3.567, 10.752], [10.751, 6.199, 1.751], [2.338, 10.772, 7.682], [1.224, 1.17, 9.922], [10.303, 0.238, 6.92]]}}, "structure_relaxed_by_dft": {"cubic_cell_side_angstrom": 10.839, "positions_angstrom": {"Al": [[6.273, 6.168, 5.756], [3.159, 9.654, 0.707], [9.044, 5.883, 4.383], [2.37, 5.591, 7.95], [0.527, 8.146, 7.824], [7.004, 3.413, 4.607]], "O": [[1.946, 7.9, 4.314], [2.766, 0.542, 0.181], [0.01, 2.308, 0.025], [5.874, 4.59, 5.063], [10.41, 5.753, 10.663], [4.697, 4.186, 9.47], [2.835, 4.348, 6.846], [8.13, 6.857, 10.741], [4.355, 2.288, 4.878], [4.153, 0.366, 7.984], [2.221, 8.723, 7.923], [6.385, 8.753, 2.846], [7.374, 1.914, 5.354], [10.788, 3.794, 8.045], [10.217, 8.013, 9.165], [0.143, 3.6, 2.281], [7.897, 6.521, 5.438], [2.571, 2.382, 8.984], [8.691, 10.485, 5.472], [6.275, 6.407, 2.019], [3.946, 7.533, 2.537], [6.298, 10.606, 9.514], [4.623, 10.16, 1.414], [0.021, 9.628, 3.669], [5.275, 1.721, 0.188], [10.384, 7.022, 4.217], [8.873, 6.209, 2.428], [3.082, 5.399, 3.915], [2.156, 0.213, 4.083], [5.694, 0.293, 3.596], [10.769, 1.358, 5.139], [0.16, 8.814, 6.209], [5.787, 5.728, 7.388], [7.221, 4.173, 9.013], [2.064, 4.816, 9.561], [9.188, 5.845, 8.301], [1.614, 6.232, 2.132], [3.581, 6.634, 8.439], [7.703, 1.888, 10.45], [2.245, 1.398, 6.39], [3.359, 8.611, 10.24], [7.05, 10.812, 1.287], [1.623, 3.017, 4.376], [0.58, 0.093, 8.341], [3.832, 1.769, 2.431], [4.968, 8.782, 8.116], [6.405, 10.686, 6.852], [0.78, 6.315, 7.497], [6.248, 2.784, 3.067], [0.752, 0.87, 2.086], [8.633, 1.147, 7.531], [3.16, 3.181, 0.518], [7.571, 4.456, 0.971], [8.565, 4.05, 3.974], [5.338, 7.136, 4.642], [10.091, 4.897, 5.772], [1.907, 9.364, 1.857], [5.708, 2.928, 7.417], [9.251, 1.631, 2.346]], "Si": [[7.692, 6.054, 1.304], [3.172, 3.656, 9.79], [1.275, 10.386, 2.876], [10.326, 5.21, 7.331], [5.83, 4.344, 8.156], [5.933, 10.174, 2.307], [6.632, 0.736, 10.755], [9.436, 6.686, 9.713], [1.586, 1.499, 4.908], [0.38, 8.281, 4.67], [5.037, 1.774, 3.527], [10.669, 2.128, 1.646], [7.692, 0.651, 6.276], [3.751, 1.668, 0.833], [5.497, 7.403, 3.081], [5.489, 10.305, 8.131], [3.58, 8.173, 8.729], [2.648, 6.838, 3.255]], "Zn": [[8.031, 3.097, 2.195], [10.375, 3.331, 4.56], [4.352, 1.835, 6.748], [3.96, 4.323, 5.254], [9.397, 0.378, 3.877], [8.049, 2.52, 8.61], [1.914, 4.249, 2.853], [0.225, 4.075, 10.045], [1.58, 2.945, 7.365], [6.363, 3.538, 10.675], [10.653, 6.162, 1.74], [2.347, 10.654, 7.633], [1.201, 1.094, 9.838], [10.254, 0.139, 6.825]]}}, "run_times": ["melt and quench on the learned potential PET-MAD-S 1.6 (with VASP's single points, to correct its pressure), 6 runs (97 to 102 atoms): 5,418 to 8,929 s each on 4 vCPUs (AMD EPYC).", "r²SCAN+rVV10 relaxation in VASP, 6 runs (97 to 102 atoms): 544 to 1,379 s each on 16 vCPUs (AMD EPYC, Intel Xeon).", "r²SCAN response to a field in VASP, 4 runs (97 to 102 atoms): 633 to 2,014 s each on 16 vCPUs (AMD EPYC, Intel Xeon).", "r²SCAN response to a field in VASP (again, by damped steps, as the Born charges had missed their sum rule), 2 runs (97 to 100 atoms): 1,464 to 4,736 s each on 16 vCPUs (AMD EPYC, Intel Xeon).", "r²SCAN+rVV10 force constants in VASP, 4 runs (97 to 102 atoms): 878 to 1,691 s each on 16 vCPUs (AMD EPYC, Intel Xeon).", "r²SCAN+rVV10 elastic constants in VASP, 6 runs (97 to 102 atoms): 1,667 to 2,229 s each on 16 vCPUs (AMD EPYC, Intel Xeon).", "HSE06 levels in VASP, 4 runs (97 to 102 atoms): 166 to 199 s each on 16 vCPUs (AMD EPYC, Intel Xeon).", "r²SCAN optical spectrum in VASP, 4 runs (97 to 102 atoms): 591 to 768 s each on 16 vCPUs (AMD EPYC, Intel Xeon)."]}